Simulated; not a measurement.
{"formula": "Tb", "space_group": "P6_3/mmc", "property": "relaxed structure and ground state", "method": {"name": "LAK", "program": "VASP 6.6.1", "in_general": "The crystal is relaxed with density functional theory in VASP, a plane-wave PAW code, using LAK, a meta-GGA functional, with spin. DFT starts from a learned potential's guess (PET-MAD or PET-OMat) where that lies near the starting structure, and from the starting structure too where the guess goes far. A few collinear magnetic orders are tried wherever a moment survives, and the relaxation keeps the starting symmetry unless such an order lowers it. All this is at 0 K, for perfectly ordered crystals, without zero-point energy, spin–orbit coupling, a Hubbard U or long-range dispersion forces. VASP gives the energies, forces and stresses, and our own optimiser moves the atoms and the cell, with the stress corrected for the finite cutoff.", "caveats": ["Holding 4f in the core can leave false steps in formation energy against La and Lu, which keep it in the valence. We haven't measured them in LAK. A frozen 4f shell overstates the lanthanides' contraction. In our r²SCAN tests against measured cells, insulators' volumes were typically 2% too large with Pr or Nd and 1 to 2% too small with Dy to Tm, against 0.5% too large with Y, La or Lu.", "Our PAW files hold the 4f electrons of Tb in the core, as those of a trivalent ion, so its 4f moments and levels are left out unless a method treats that shell by name."]}, "notes": ["Tb is calculated as trivalent, with its 4f electrons held in the core, so their moment and levels are left out.", "Holding 4f in the core can leave false steps in formation energy against La and Lu, which keep it in the valence. We haven't measured them in LAK. A frozen 4f shell overstates the lanthanides' contraction. In our r²SCAN tests against measured cells, insulators' volumes were typically 2% too large with Pr or Nd and 1 to 2% too small with Dy to Tm, against 0.5% too large with Y, La or Lu."], "structure": {"cell": {"a": 3.683, "c": 5.945}, "sites": [["Tb", "2c", "1/3", "2/3", 0.25]], "relaxed_in": "LAK", "starting_structure": "a measured one from the Crystallography Open Database", "before_relaxation": {"space_group": "P6_3/mmc", "cell": {"a": 3.601, "c": 5.694}, "sites": [["Tb", "2c", "1/3", "2/3", 0.25]]}}, "values": {"volume_Å3_per_atom": 34.93, "density_g_per_cm3": 7.56, "formation_energy_eV_per_atom": 0.0, "band_gap_eV": 0.0, "magnetic_order_without_4f_moments": "ferromagnetic", "net_spin_moment_without_4f_moments_μB_per_formula_unit": 0.69, "largest_atomic_spin_moment_without_4f_moments_μB": 0.4}, "measured": ["Measured at an unlisted temperature: a = 3.601 Å and c = 5.694 Å (Spedding et al., Acta Crystallographica, 1956; COD 9010992). The relaxed volume is 9.2% larger."], "notes_on_the_results": {"notes": ["Relaxed Tb: space group P6_3/mmc, 2 atoms in the primitive cell, 34.93 Å³ per atom, 7.56 g/cm³", "Neighbours: Tb has 12 Tb (6 at 3.66 and 6 at 3.68 Å) [anticuboctahedron].", "Formation energy: 0.000 eV per atom, from hcp Tb (space group P6_3/mmc, with weak ferromagnetic 5d moments in LAK).", "Magnetism: undecided, since the lowest states are too close to rank with confidence. One has opposed spins and no net moment, and the results here are for another, which is ferromagnetic, with a net moment of 0.69 μB per formula unit (μ₀M = 0.231 T). The moments within atomic spheres, whose radii are about 0.4 of each atom's shortest bond and so grow with it, are Tb 0.40 μB. Tb's 4f moment is left out, since its 4f electrons are held in the core.", "This is the lowest state found from nine collinear starts. On the structure relaxed from parallel spins, rougher runs with fewer k-points give the states these energies in meV per Tb, by the share of Tb–Tb pairs that are opposed: parallel, 0; half at 3.66 Å (0.3 μB on Tb), +1.7; 1/3 at 3.66 Å (0.2 μB on Tb), +35; all at 3.66 Å (0.2 μB on Tb), +37. With each relaxed and with the full k-points, the best other state lies 0.9 meV per Tb higher. The list leaves out the state without moments, which lies at +61.", "Band gap (LAK): none, so it is a metal. The density of states at the Fermi level, averaged over about 0.1 eV, is 0.82 per eV per atom. Its spin polarisation is 8%, in favour of the minority spin."]}, "run_times": {"this_calculation": ["VASP, LAK single point, 11 runs (light settings): from 16 s (2 atoms, 100 k-points, spin-polarised) to 5.0 min (4 atoms, 400 k-points, spin-polarised) on 4 vCPUs (AMD EPYC), summing to 17 min.", "VASP, LAK single point, 2 runs (8 atoms, spin-polarised, light settings): 2.3 min (252 k-points) and 8.2 min (288 k-points) on 16 vCPUs (AMD EPYC).", "The learned potential PET-OMat, finite-difference Hessian to precondition DFT's relaxation, 5 runs: from 9 s to 13 s (both of those: 4 atoms) on 4 vCPUs (Intel Xeon), summing to 57 s.", "VASP, LAK relaxation (2 atoms, 847 k-points, spin-polarised, 5 steps): 3.4 min on 4 vCPUs (AMD EPYC).", "VASP, LAK relaxation, 5 runs (spin-polarised): from 2.5 min (2 atoms, 2,025 k-points, 3 steps) to 9.5 min (4 atoms, 1,125 k-points, 5 steps) on 16 vCPUs, summing to 24 min.", "VASP, LAK single point with band energies (2 atoms, 2,250 k-points, bands at 138 k-points, spin-polarised): 2.6 min on 16 vCPUs (Intel Xeon).", "Together these used 11 vCPU-hours."]}}